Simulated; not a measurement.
{"formula": "ZnGa2S4", "space_group": "P-42m", "property": "self-trapping of a carrier as a small polaron", "of": {"carrier": "hole"}, "method": {"name": "r²SCAN supercell at one k-point, searched from several distortions in PBEsol, with the carrier's self-interaction avoided by taking its energy from an orbital of the distorted, neutral cell and its forces from a run with a twentieth of it, and corrected for the cell's size", "program": "VASP 6.6.1, with our DFT code for the permittivities, and pydefect 0.10.1 for the correction", "known_error": "In 34 cases in oxides and halides, of which only three were free holes, it agreed with measurement on whether a carrier traps itself."}, "notes": ["A starting distortion around a single atom was calculated for S, and for no other element.", "The remaining notes are on the crystal's structure and ground state.", "A real form can lie above another if it is made at high pressure or temperature. DFT can also misrank two forms, as r²SCAN puts rutile above anatase, and hcp Co above bcc.", "The gap in r²SCAN is typically 20 to 30% too narrow, by our tests."], "caution": "The crystal's structure or ground state is in some doubt; see the notes after the results.", "structure": {"cell": {"a": 5.191, "c": 5.387}, "sites": [["Zn", "1a", 0, 0, 0], ["Ga", "2f", 0.5, 0, 0.5], ["S", "4n", 0.2621, 0.2621, 0.2453]], "relaxed_in": "r²SCAN", "starting_structure": "a calculated one from the Materials Project"}, "values": {"trapping_energy_eV": 0.0}, "ground_state": {"method": "r²SCAN", "program": "our DFT code", "energy_above_hull_meV_per_atom": 9, "magnetic_order": "none"}, "notes_on_the_results": {"notes": ["The supercell has 56 atoms, and its images lie 10.8 Å apart. In that cell, at one mean-value k-point, away from Γ, VASP relaxed three starting distortions with PBEsol, and then with r²SCAN the lowest that stayed localised and the likeliest that didn't. In r²SCAN, at that k-point, the undistorted cell's highest filled orbital is 86% on S and 9% on Zn, counting only what lies within spheres about the atoms. The hole's level is the energy of the highest filled orbital of the distorted, neutral cell.", "A localised hole is only metastable, and costs 0.02 eV more than a free one at the valence-band top. So the trapping energy is given as 0, though that cost is within this method's error. Its level lies 0.78 eV above that edge, and the distortion costs 0.80 eV.", "The carrier is shared by two S, which close from 3.86 to 3.28 Å and hold 41% of its orbital each.", "These energies already include pydefect's correction for the cell's small size, mostly for the ions' polarisation beyond it. It lowers the hole's energy by 0.15 eV and deepens its level by 0.28 eV, but those parts depend on the supercell, and only the totals belong to the crystal. The correction uses a high-frequency permittivity of 5.5 to 5.6 by axis, and a static permittivity of 8.5 to 9.1 by axis.", "The remaining notes are on the crystal's structure and ground state.", "The crystal lies 9 meV per atom above another structure of this formula, one from the Materials Project in space group I-4."]}, "run_times": {"this_property": ["Our DFT code, r²SCAN single point (7 atoms, 54 k-points): 8 s on 4 vCPUs (Intel Xeon).", "Our DFT code, r²SCAN DFPT Γ-point phonons, permittivity and Born charges with their ground state (7 atoms, 96 k-points, further k-points of its own for the field's response): 44 s on 4 vCPUs (AMD EPYC 9R45).", "pydefect, finite-size charge corrections, 3 runs: 2 to 3 s each on 4 vCPUs (Intel Xeon), summing to 7 s."]}}